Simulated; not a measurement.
{"film": "amorphous In–Ga–Zn oxide (In:Ga:Zn = 1:3:6)", "defect": "an added water molecule", "series": "Water molecules in amorphous In–Ga–Zn oxide (In:Ga:Zn = 1:3:6), from site to site", "method": "Plane-wave PAW DFT in our DFT code, at the one k-point (¼, ¼, ¼) and at the film's own fixed lattice. r²SCAN found the structures, with the middle of a smooth cutoff at 330 eV in the searches and then at 540 eV. HSE06, DD-PBE0 and HISS are single points at those structures, at 510 eV. DD-PBE0 has 1/ε∞ = 0.288 of exact exchange, by the film's calculated ε∞, and HISS is a double range-separated hybrid. An even number of electrons was relaxed without spin, and then tested for a lower magnetic state in r²SCAN, but not in the hybrids. \"HSE06, relaxed\" is no single point, but has each structure converged again in HSE06. At each charge DFT relaxed starting structures about the site. Where a first round of those gave a form of the wanted sort, with an even number of electrons, a learned potential proposed more. The lowest form of that sort was taken, which needn't be the lowest in the cell. Where hops were searched, it then settled, step by step, into any lower minimum that it reaches with its charge kept, either over less than 0.2 eV or, if that minimum is no hop away, by a way no higher than its lowest hop. The film wasn't annealed about it. Only the neutral molecule was searched, whole or split into two hydroxyls. For those, each H in turn was also tried on every O within 6 Å of the chosen one, so they needn't be neighbours. The first starts lay within about 3.5 Å of the chosen O, and were followed wherever they relaxed to. No dispersion correction was added, which would lower a molecule's energy in the film. Its turning and rattling are treated as harmonic vibrations, which is crude in a wide void. A formation energy counts from the free molecule at rest. The edges are from a 2×2×2 mesh through Γ. Electrons that spread over more than a quarter of the atoms are the band's, and give no value. Atoms' charges and spins, lengths and harmonic wavenumbers are r²SCAN's, the last with all but the defect's own atoms held. A free energy adds the ideal gases, those atoms' modes and an O₂'s spin states, less the chosen O's three modes for each O of the film that those atoms include or replace, and no other change in the film's vibrations or edges. To see whether the glass itself had relaxed, each of r²SCAN's forms was undone and relaxed, which can miss a gain. A form one hop away wasn't, and may include one. It's the end of a hop that was recorded, and others may end lower. In, Ga and Zn count as bonded to O, F or N within 2.65, 2.35 and 2.5 Å, and to Cl within 0.35 more. Two anions are bonded within 2.1 Å, or 2.3 with Cl. A metal's count of O leaves out an added O₂. Its bond to O is broken or made if it passes that length by 0.15 Å on both sides. Coordinates are in Å from the middle of the defect's anions, or from the O that has most of a lone hole, as are a form's distances to the chosen site and to other forms. The film's change leaves out any atom that is added or taken out, with its bonds.", "film's_making": "The film is modelled by 8 cubic, periodic and stoichiometric cells of 154 atoms, with no surface and no hydrogen of their own. A learned potential cooled each from a melt, at 10 K/ps from 1,900 to 700 K, at no pressure. r²SCAN relaxed the cells to zero pressure, though a cube keeps a shear stress of about 1 GPa, and aged them: it put a vacancy (neutral, and +2) or a proton at each O, or a hydride beside each metal atom, relaxed, undid that and relaxed again, and kept any form that was over 0.04 eV lower with no O–O or metal–metal bond. A wider search can still find lower ones. A sputtered or ALD film isn't made so, and its structure may differ.", "known_errors": "At 30 sites of ten such defects in three compositions, r²SCAN's search was repeated with up to twice the starts and other random shakes. Of their 55 forms, 51 kept their energy within 0.05 eV. The other four differed by 0.3 to 0.5 eV (20 to 35% of r²SCAN's mean gap), two each way, so a search can miss a lower form. In cells four times as large, relaxed again in r²SCAN at the lower cutoff and with no new search, 55 formation energies moved by 0.13 eV, and 39 levels by 0.12 (root mean squares; both about 9% of that gap). Those of charged added O, of two holes and of two trapped electrons moved by up to 0.5. At the same structures, 16 r²SCAN levels differed in VASP by 0.04 eV, and 47 formation energies by 0.08 (root mean squares; 3 and 6% of that gap).", "lab_check": "No energy or level of this defect in an amorphous film was compared with a measurement, so those and their trends with composition are unchecked. In crystals, the enthalpies of making Zn(OH)₂, GaOOH and In(OH)₃ from their metals' oxides and water vapour were compared with measured ones, at 298 K and with r²SCAN's harmonic modes. HSE06's were 20% off (0.14 eV for each H₂O; a root mean square), within our bar of 0.2 eV, DD-PBE0's 19%, HISS's 18% and r²SCAN's 6%. HSE06's changes between metals were off by 97% of the measured changes (0.2 eV), which misses our bar of 50%, mostly as it binds GaOOH's water too weakly. The other hybrids' were about as far off, and r²SCAN's by 25%.", "cell": {"atoms": "In7 Ga21 Zn42 O84", "side_Å": 12.43, "film's_density_g/cm³": 5.44}, "site": "cell 6, site 107, an O that was chosen beside its cell's widest void", "cell's_gap_eV": {"r²SCAN": 1.45, "HSE06": 2.62, "DD-PBE0": 3.69, "HISS": 3.51, "HSE06, relaxed": 2.67}, "charges": [{"charge": "0", "starting_structures": "169", "it_is": "two hydroxyls", "its_anions": [{"atom": "O", "its_metals_(and_how_many_O_each_has)": "Zn at 1.95 Å (4 O), Zn at 1.99 Å (4 O), Ga at 2.29 Å (5 O)", "Bader_charge_e": -1.28}, {"atom": "O", "its_metals_(and_how_many_O_each_has)": "Zn at 1.95 Å (4 O), Zn at 2.02 Å (5 O)", "Bader_charge_e": -1.27}], "hydrogen": [{"nearest_O_Å": 0.969, "next_O_Å": 1.86, "between_those_O_Å": 2.64, "nearest_O's_metals": "Zn at 1.95 Å (4 O), Zn at 2.02 Å (5 O)", "other_H_Å": 3.648, "Bader_charge_e": 0.6}, {"nearest_O_Å": 0.992, "next_O_Å": 1.64, "between_those_O_Å": 2.62, "nearest_O's_metals": "Zn at 1.95 Å (4 O), Zn at 1.99 Å (4 O), Ga at 2.29 Å (5 O)", "other_H_Å": 3.648, "Bader_charge_e": 0.61}], "from_the_chosen_site_Å": 2.74, "film's_change": {"furthest_move": "Ga by 0.67 Å", "move_over_0.5_Å": "1 Ga and 2 Zn", "bonds_broken": "1 Zn–O", "bonds_made": "1 Ga–O and 2 Zn–O"}, "atoms_within_3.5_Å_xyz": "Zn -0.55 -0.76 0.65; O -0.53 -0.73 -1.30; O 0.53 0.73 1.30; H 1.35 0.25 1.51; Zn 0.14 1.08 -1.74; H 0.22 -1.30 -1.59; O -0.98 2.19 -0.63; O 2.10 0.67 -1.24; O -2.20 -0.07 1.58; Zn 0.64 2.61 0.56; Zn -1.99 1.84 1.07; O 1.80 -1.52 1.89; O -0.77 -2.41 1.79; O 1.47 -2.03 -2.38", "its_own_atoms'_wavenumbers_cm⁻¹": [3660, 3149, 1123, 1081, 862, 638, 478, 441, 412, 357, 317, 192], "formation_energy_eV": {"r²SCAN": -0.79, "HSE06": -0.53, "DD-PBE0": -0.59, "HISS": -0.7, "HSE06, relaxed": -0.54}, "to_add_for_a_free_energy_eV": {"against": "0.01 bar of H₂O", "100 °C": 0.86}, "lowest_form_of_the_other_sort": {"it_is": "a whole molecule", "its_anions": [{"atom": "O", "its_metals_(and_how_many_O_each_has)": "Zn at 2.06 Å (5 O)", "Bader_charge_e": -1.3}], "hydrogen": [{"nearest_O_Å": 1.031, "next_O_Å": 1.45, "between_those_O_Å": 2.45, "nearest_O's_metals": "Zn at 2.06 Å (5 O)", "other_H_Å": 1.567, "Bader_charge_e": 0.64}, {"nearest_O_Å": 1.007, "next_O_Å": 1.57, "between_those_O_Å": 2.58, "nearest_O's_metals": "Zn at 2.06 Å (5 O)", "other_H_Å": 1.567, "Bader_charge_e": 0.62}], "from_the_chosen_site_Å": 2.19, "film's_change": {"furthest_move": "Zn by 0.57 Å", "move_over_0.5_Å": "1 Zn", "bonds_broken": "1 Zn–O"}, "atoms_within_3.5_Å_xyz": "O 0.00 0.00 0.00; H 0.57 0.04 -0.83; H 0.51 -0.72 0.54; Zn -1.47 -1.32 -0.56; O 1.06 -2.00 0.94; O 1.30 0.17 -2.22; Zn -0.24 2.48 -0.76; O -1.33 2.44 0.99; O -1.30 -1.17 -2.44; O -1.75 1.73 -1.73; O -2.93 -0.51 0.53; Zn -2.73 1.37 -0.01; Zn -0.73 0.55 -2.96; O 1.67 2.66 -0.93; O -1.54 -2.85 0.75; O 1.20 1.86 2.56; Zn -2.27 -1.56 2.09; Ga -0.60 2.09 2.70", "its_own_atoms'_wavenumbers_cm⁻¹": [2896, 2498, 1687, 1097, 1024, 849, 360, 303, 251], "formation_energy_eV": {"r²SCAN": -0.79, "HSE06": -0.52, "DD-PBE0": -0.57, "HISS": -0.67, "HSE06, relaxed": -0.52}, "to_add_for_a_free_energy_eV": {"against": "0.01 bar of H₂O", "100 °C": 0.84}}}], "two_hydroxyls_over_the_whole_molecule_eV": {"r²SCAN": 0.0, "HSE06": -0.01, "DD-PBE0": -0.02, "HISS": -0.03, "HSE06, relaxed": -0.02}, "note_on_the_runs": "A run of rough relaxations has up to four, with the time of all and the steps of the longest.", "run_times": ["rough r²SCAN relaxations of a search, in our DFT code, 46 runs (154 to 157 atoms): 79 to 1,788 s each on 4 vCPUs (AMD EPYC, Intel Xeon).", "relaxations with a learned potential, and not DFT (157 atoms): 6 s on one shared H100.", "r²SCAN relaxation and single point, in our DFT code, 3 runs (154 to 157 atoms): 175 to 630 s each on 8 vCPUs (AMD EPYC, Intel Xeon).", "single points in HSE06, DD-PBE0, HISS, with the search for lower states, in our DFT code, 2 runs (157 atoms): 39 to 49 s each on one H100.", "HSE06 relaxation and single point, in our DFT code, 2 runs (157 atoms): 27 to 28 s each on one H100.", "r²SCAN force constants by finite differences, in our DFT code, 3 runs (154 to 157 atoms): 260 to 1,014 s each on 8 vCPUs (AMD EPYC, AMD EPYC 9755, Intel Xeon).", "the molecule H₂O in each method, with its modes, in our DFT code (3 atoms): 207 s on 8 vCPUs (AMD EPYC 9755).", "rough r²SCAN relaxations of a search, in our DFT code (154 atoms): 48 s on 8 vCPUs (AMD EPYC).", "single points in HSE06, DD-PBE0, HISS, with the search for lower states, in our DFT code (154 atoms): 46 s on one H200.", "HSE06 relaxation and single point, in our DFT code (154 atoms): 23 s on one H200.", "single points in r²SCAN, HSE06, DD-PBE0, HISS, with the search for lower states, in our DFT code (154 atoms): 112 s on one H200.", "single points in HSE06, with the search for lower states, in our DFT code (154 atoms): 38 s on one H200."]}